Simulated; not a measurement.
{"formula": "LaCoTeO6", "space_group": "P312", "property": "large polarons", "method": {"name": "r²SCAN+U (U = 2.3 eV on Co), by Fröhlich's model and Feynman's solution of it, from the band masses, the Born charges and the vibrations at Γ", "program": "dft", "known_error": "In our tests on six simple semiconductors and halides, the electrons' coupling lay within 20% of the value that follows from measurements in five (listed by Devreese, arXiv:cond-mat/0004497) and was half of it in CuCl (whose measured phonon we took from memory), and holes, edges of d or f bands and compounds of Pb, Bi or Po weren't tested."}, "notes": ["Spin–orbit coupling is left out. Where an edge is made of the levels of Te, other than s levels, it can change that carrier's mass severalfold, and the other values change with the mass.", "Masses are in electron masses, at the polar phonons' energy from each band edge, and α is the Fröhlich coupling. The model leaves out short-range forces, which can trap a carrier whatever its α.", "Here k is in the reciprocal vectors of the cell that is given.", "The remaining notes are on the crystal's structure and ground state.", "In a compound of low-spin Fe, Co or Ni without moments, the gap in r²SCAN+U can be too wide as well as too narrow."], "caution": "Some of these results are doubtful; see the notes after them.", "structure": {"cell": {"a": 5.055, "c": 5.265}, "sites": [["La", "1a", 0, 0, 0], ["Co", "1d", "1/3", "2/3", 0.5], ["Te", "1f", "2/3", "1/3", 0.5], ["O", "6l", 0.0017, 0.3734, 0.7042]], "relaxed_in": "r²SCAN+U (U = 2.3 eV on Co)", "starting_structure": "a calculated one from the Alexandria database"}, "values": {"electron_frohlich_coupling": 5.68, "electron_polaron_binding_meV": null, "electron_polaron_mass_m_e": null, "hole_frohlich_coupling": 5.14, "hole_polaron_binding_meV": 285, "hole_polaron_mass_m_e": 18, "mean_longitudinal_polar_phonon_meV": 51}, "ground_state": {"method": "r²SCAN+U", "program": "dft", "energy_above_hull_meV_per_atom": 0, "magnetic_order": "none"}, "notes_on_the_results": {"notes": ["ε∞ is 4.28 and ε₀ is 13.5, and 1/ε∞ − 1/ε₀, as a mean over directions, is 0.159. The longitudinal polar modes that screen most lie between 20 and 90 meV. One mean stands for them only roughly.", "Electrons, at a point near k = (0.67, −0.33, 0.21): the conductivity mass is 3.9, and α uses ⟨√m⟩² = 4.2. Summed over the polar modes, α is 5.68, and with a mean phonon of 51 meV the length √(ħ/2mω) is 4.2 Å. The polaron is bound by 322 meV, and its mass is 28. With the band's anisotropy, the coupling adds to the polaron's mass, to first order, as α = 6.54 would in a round band. By direction and band, the masses run from about 2.6 to 13 or more, so one mass stands for them only roughly. The polaron's binding and mass count as no value, since so strongly coupled a carrier may well trap itself and hop, which a large polaron's model doesn't describe.", "Holes, at a point near k = (0.33, 0.33, 0.02): the conductivity mass is 4.2, and α uses ⟨√m⟩² = 3.6. Summed over the polar modes, α is 5.14, and with a mean phonon of 51 meV the length √(ħ/2mω) is 4.6 Å. The polaron is bound by 285 meV, and its mass is 18. So heavy a carrier, with so short a length, may really be a small polaron, which this model doesn't describe.", "Each band within 0.12 eV of an edge is calculated out to 0.4 Å⁻¹ from it, and interpolated smoothly between the calculated directions. The conductivity mass is from the carriers' mean squared speed in those bands, by Boltzmann's weights. Their kT is set to two fifths of the phonons' energy, so that a parabolic band's current would be carried at that energy.", "For the coupling and the range of masses, a band is taken as a parabola in each direction, which understates α and the polaron's mass where it flattens further out. Where it doesn't reach the phonons' energy, the parabola is fitted where it comes nearest to that, and is rough. In the coupling, a split-off band counts by its Boltzmann factor at 300 K, or is left out if it's over 0.04 eV away and flat in some direction. A polaron's mass is the conductivity mass times the factor that Feynman's whole solution gives for the ellipsoid that best fits its band."]}, "run_times": {"this_property": ["r²SCAN+U DFPT Γ-point phonons, permittivity and Born charges with their ground state (9 atoms, 96 k-points, further k-points of its own for the field's response): 19 s on 16 vCPUs (AMD EPYC).", "r²SCAN+U single point with band energies, 2 runs (9 atoms, 448 k-points, bands at 197 k-points): 9 to 11 s each on 16 vCPUs (AMD EPYC).", "r²SCAN+U single point with band energies, 5 runs (9 atoms, 448 k-points): from 14 s to 17 s (both of those: bands at 21 k-points) on 4 vCPUs (AMD EPYC), summing to 78 s.", "Together these used 16 vCPU-minutes."]}}